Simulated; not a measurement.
{"formula": "Y2AgAu", "space_group": "Fm-3m", "property": "optical response and colour of a metal", "method": {"name": "r²SCAN", "program": "dft", "known_error": "In our tests on 21 metals, its reflectance near 633 nm missed the measured one by 4 percentage points in the median, but by 19 to 28 in copper, TiN and AuAl₂, and in an earlier test by 38 in VN."}, "notes": ["The spectrum is that of independent particles, without local fields or spin–orbit coupling. The free electrons' damping isn't calculated, but taken as 0.1 eV. The transitions between bands are smeared by 0.1 eV, and their lifetimes, which would smooth peaks and dips, are left out.", "A reflectance is a flat surface's at normal incidence, and the colour is that of its mirror reflection in daylight. They and ε are means over polarisations. The film is free-standing and has that mean ε, and the sunlight is AM1.5G. The sphere is far smaller than the wavelength, and a value for a range is a mean over photon energy. The dip is the lowest clear local minimum from 390 to 750 nm, and its place is only rough.", "r²SCAN puts the filled d bands of Ag and Au too high, so any transitions from them begin too low, in a true metal by some tenths of an eV.", "The lowest plasmon is taken as the first energy at which ε₁ rises through zero with an ε₂ under 2, or under 5 if that zero is sharp. The strongest peak of energy loss can lie far higher. Over 8 eV ε₁ often grazes zero, so the plasmon can be many eV wide, and another zero could have counted. Its energy hasn't been tested against measurement."], "structure": {"cell": {"a": 7.201}, "sites": [["Y", "8c", 0.25, 0.25, 0.25], ["Ag", "4a", 0, 0, 0], ["Au", "4b", 0.5, 0.5, 0.5]], "relaxed_in": "r²SCAN", "starting_structure": "a calculated one from the Alexandria database"}, "values": {"unscreened_plasma_energy_of_free_electrons_eV": 4.5, "lowest_plasmon_eV": 11.72, "interband_onset_eV": null, "reflectance_percent": {"450 nm": 25, "550 nm": 39, "633 nm": 51, "650 nm": 55}, "permittivity_at_633_nm": {"ε1": -3.6, "ε2": 5.7}, "dip_in_reflectance": {"wavelength_nm": 460, "reflectance_percent": 25}, "interband_ε2": {"0.5 eV": 71, "0.75 eV": 49, "1 eV": 22, "1.25 eV": 9.9, "1.5 eV": 5.9, "2 eV": 5.5, "3 eV": 6.1, "5 eV": 5.7}, "plasmonic_quality_−ε1/ε2_at_633_nm": 0.64, "colour_CIELAB": {"L*": 69, "a*": 4, "b*": 19, "C*": 20}, "sunlight_absorbed_by_an_opaque_piece_percent": 39, "daylight_through_a_10_nm_film_percent": 57, "absorption_of_a_small_sphere_in_water_um2_per_um3": {"400 to 700 nm": 32, "700 to 1350 nm": 7.2}, "mean_interband_ε2_from_800_to_2500_nm": 28}, "ground_state": {"method": "r²SCAN", "program": "dft", "energy_above_hull_meV_per_atom": 13, "magnetic_order": "none"}, "notes_on_the_results": {"notes": ["The mean ε₁ first rises through zero at 2.49 eV, but with an ε₂ of 4.8 that is too damped to count as a plasmon. With such a loss a zero counts only if its width is under a fifth of its energy, and this one's width is 0.96 eV. The lowest zero that is sharp, or has little loss, is the plasmon at 11.72 eV.", "Up to 8 eV, the mean ε₂ of the transitions between bands has local peaks of 8.9 at 4.2 eV and 8.4 at 6.4 eV. It is already over 1 at 0.3 eV, the lowest energy that is looked at, so no onset is given. A clear window, in which it stays under 1 just above the plasmon, is looked for only where the plasmon lies under 5 eV.", "Between 0.5 and 5 eV, a small sphere of it in water absorbs with its most prominent peak at 2.40 eV, where its cross-section for each volume is 38 μm² per μm³ and ε is −0.76 + 5.3i. By 5 eV that cross-section has risen further, to 76. The sphere's plasmon needs ε₁ near −3.5 and a small ε₂."]}, "run_times": {"this_property": ["r²SCAN single point with independent-particle optics (4 atoms, 9×9×9 k-mesh, 68 bands, k·p interpolation between the k-points): 21 s on 4 vCPUs (AMD EPYC)."]}}